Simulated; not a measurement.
{"property": "binding energies and charge levels of a defect pair", "host": "bulk hexagonal BN", "formula": "BN", "space_group": "P6_3/mmc", "defect": "B on a site of N next to a vacancy of N", "symbol": "B_N–v_N", "method": "The defects' values and the gaps are calculated by DFT, and not measured. The main ones are the hybrid HSE06's, with PBE0's and r²SCAN's beside them where those were obtained. The program is the DFT code, a plane-wave PAW code, at 420 eV, with one mean-value k-point in each supercell. In every functional the cell is held at the measured lattice, and the host's sites and the distances between them are r²SCAN's. At each charge r²SCAN relaxed many starts in the small cell (sites, bonds made or broken, spins and random moves), and the best of those in the main cell. HSE06 then relaxed the best few at the charges that might be stable, with further starts where a carrier might settle on one atom. PBE0, whose gap is wider, relaxed HSE06's lowest states again. Charged cells have Kumagai and Oba's correction (Phys. Rev. B 89, 195205), by our own code, with the static permittivity. Band edges are the perfect crystal's in the same functional, a hybrid's from a coarse mesh plus r²SCAN's change to a fine one, and they aren't shifted to the measured gap. As a check of the size, r²SCAN's lowest structures were relaxed again in the large cell. There is no spin–orbit coupling, dispersion term or vibrational energy. Each run's spin is collinear and fixed. Open shells with no net spin were tried only on dangling bonds in a covalent crystal, or where some moments had turned over by themselves. Holes on separate anions were mostly tried only with parallel spins, so their net spin is undecided.", "known_error": "Against 60 measured levels of pairs, most of them in Si and none a deep one in an oxide, this method's HSE06 missed by 0.09 eV on average and by at most 0.42, so close levels or spins may be in the wrong order, and 14 of the 60 came out metastable or at or beyond a band's edge. Against 18 measured binding energies HSE06 missed by 0.21 eV on average and by at most 0.74, nearly always binding too strongly. Other functionals' values weren't checked against measurements. Levels in wide-gap oxides and nitrides are probably less sure, since they move with the share of exact exchange. The large cell moved about 95% of r²SCAN's levels and bindings by 0.09 eV or less, though it tends to move a layered host's further. Searching 61 defects again, with three times the random moves, found a lower state in HSE06 for 5 of them, by 0.2 to 0.5 eV, and at 7 of 183 stable charges.", "definitions": "The two parts are nearest neighbours of their kinds of site, and an interstitial lies beside its partner or on an atom beside it. A binding energy is the separate parts' energy less the pair's, so it's positive where they attract. At a fixed charge the parts share it in the cheapest way that their counted states allow, which may leave a hole (h⁺) or an electron (e⁻) to the crystal. At a given Fermi level each has its own stable charge, and electrons come and go at that level. A neutral defect is the lowest of its neutral state and its charged ones with their carriers given to the crystal, at the band's edge or self-trapped. Each charge has the lowest sites, shape and spin that were found for it, so a level may join states on unlike sites. Levels are thermodynamic. Stable charges, structures and unlabelled values are HSE06's. A level at or just beyond an edge is of a localised state, and may lie inside the real gap, above all where HSE06's is too narrow. Another functional's values are for the same charges, from its own valence band, and may lie outside its own gap. They're left out where no such state was obtained in it, or its lowest isn't counted. A state isn't counted if a carrier has over 30% of its weight spread on the far half of the atoms, so shallow, hydrogen-like levels are missing, and such a donor or acceptor shows as charged across the gap. Nor is one in which the host breaks down at an extreme charge, by joining its anions with more holes than the parts bring or by further atoms leaving their sites, though most that have a milder charge's shape do count, as do most pairs with v_O at +2. Such states weren't searched in full. A state's energy is its cell's less the perfect cell's, with its electrons exchanged at the valence band's top and no reservoir for its atoms. Its nearest atoms are in Å from its middle. An atom's moment is the spin in its share of the cell, which can be a neighbour's dangling bond's. A small v is a vacancy.", "notes_with_values_in_HSE06_unless_they_name_another_method": ["Some of these results are doubtful; see the notes after them."], "band_gap_eV": {"HSE06": 5.55, "PBE0": 6.3, "r2SCAN": 4.79}, "binding_energies": {"at_fixed_charge": [{"reaction": "B_N(0) + v_N(+1) → B_N–v_N(+1)", "binding_eV": {"HSE06": 0.82, "PBE0": 0.82, "r2SCAN": 0.82, "r2SCAN_in_the_large_cell": 0.82}}, {"reaction": "B_N(0) + v_N(0) → B_N–v_N(0)", "binding_eV": {"HSE06": 2.02, "PBE0": 2.02, "r2SCAN": 2.0, "r2SCAN_in_the_large_cell": 1.98}}, {"reaction": "B_N(-1) + v_N(0) → B_N–v_N(-1)", "binding_eV": {"HSE06": 1.82, "PBE0": 1.81, "r2SCAN": 1.77, "r2SCAN_in_the_large_cell": 1.77}}, {"reaction": "B_N(-1) + v_N(-1) → B_N–v_N(-2)", "binding_eV": {"HSE06": 0.97, "PBE0": 0.96, "r2SCAN": 1.01, "r2SCAN_in_the_large_cell": 0.98}}], "by_fermi_level_in_HSE06": [{"fermi_level": "the valence band's top", "reaction": "B_N(+1) + v_N(+1) + e⁻ → B_N–v_N(+1)", "binding_eV": {"HSE06": 0.23}}, {"fermi_level": "mid-gap", "reaction": "B_N(0) + v_N(+1) + e⁻ → B_N–v_N(0)", "binding_eV": {"HSE06": 1.44}}, {"fermi_level": "the conduction band's bottom", "reaction": "B_N(-2) + v_N(-1) → B_N–v_N(-2) + e⁻", "binding_eV": {"HSE06": 0.07}}], "between_neutral_defects_in_HSE06": {"binding_eV": {"HSE06": 2.02}, "with_their_carriers_in_the_crystal": []}}, "stable_charges_in_HSE06": [1, 0, -1, -2], "charge_transition_levels": [{"transition": "(+1/0)", "above_valence_band_eV": {"HSE06": 2.15, "PBE0": 2.53, "r2SCAN": 1.55, "r2SCAN_in_the_large_cell": 1.54}, "below_conduction_band_in_HSE06_eV": 3.4}, {"transition": "(0/-1)", "above_valence_band_eV": {"HSE06": 3.57, "PBE0": 3.96, "r2SCAN": 2.98, "r2SCAN_in_the_large_cell": 2.99}, "below_conduction_band_in_HSE06_eV": 1.98}, {"transition": "(-1/-2)", "above_valence_band_eV": {"HSE06": 5.13, "PBE0": 5.51, "r2SCAN": 4.51, "r2SCAN_in_the_large_cell": 4.57}, "below_conduction_band_in_HSE06_eV": 0.42}], "levels_at_or_just_beyond_an_edge_in_HSE06": [{"transition": "(-2/-3)", "above_valence_band_eV": {"HSE06": 5.65, "PBE0": 6.03, "r2SCAN": 5.12, "r2SCAN_in_the_large_cell": 5.09}, "below_conduction_band_in_HSE06_eV": -0.09, "below_conduction_band_in_PBE0_eV": 0.27}], "parts_alone": {"B_N": {"stable_charges_in_HSE06": [1, 0, -1, -2], "charge_transition_levels": [{"transition": "(+1/0)", "above_valence_band_eV": {"HSE06": 0.59, "PBE0": 0.96, "r2SCAN": 0.28, "r2SCAN_in_the_large_cell": 0.26}, "below_conduction_band_in_HSE06_eV": 4.96}, {"transition": "(0/-1)", "above_valence_band_eV": {"HSE06": 3.37, "PBE0": 3.75, "r2SCAN": 2.74, "r2SCAN_in_the_large_cell": 2.78}, "below_conduction_band_in_HSE06_eV": 2.18}, {"transition": "(-1/-2)", "above_valence_band_eV": {"HSE06": 4.65, "PBE0": 5.03, "r2SCAN": 4.09, "r2SCAN_in_the_large_cell": 4.06}, "below_conduction_band_in_HSE06_eV": 0.9}]}, "v_N": {"stable_charges_in_HSE06": [1, 0, -1], "charge_transition_levels": [{"transition": "(+1/0)", "above_valence_band_eV": {"HSE06": 3.35, "PBE0": 3.73, "r2SCAN": 2.74, "r2SCAN_in_the_large_cell": 2.7}, "below_conduction_band_in_HSE06_eV": 2.2}, {"transition": "(0/-1)", "above_valence_band_eV": {"HSE06": 4.28, "PBE0": 4.66, "r2SCAN": 3.75, "r2SCAN_in_the_large_cell": 3.78}, "below_conduction_band_in_HSE06_eV": 1.27}]}}, "states": [{"method": "HSE06", "charge": 3, "stable_for_fermi_levels_eV": null, "net_spin_μB": 0, "structure": "One B lies 0.73 Å from a 3-fold site of N, with 1 N at 1.52 Å and 2 B at 1.58 to 1.78 Å. Of the host's other atoms, these have drawn together: B–N from 2.50 to 1.52 Å. Of the host's other atoms, these have drawn apart: B–B from 1.45 to 2.19 Å.", "energy_eV": {"HSE06": 624.36}, "of_which_Kumagai_Oba_correction_eV": 2.657}, {"method": "HSE06", "charge": 2, "stable_for_fermi_levels_eV": null, "net_spin_μB": 1, "structure": "One B lies 0.51 Å from a 3-fold site of N, with 3 B at 1.59 to 1.67 Å. One B lies between the sites, with 2 N at 1.44 to 1.60 Å and 1 B at 1.59 Å. A 3-fold site of B is empty, 1.53 Å from the B and 1.32 Å from the B. A 3-fold site of N is empty, 2.48 Å from the B and 2.16 Å from the B. The two empty sites are 1.45 Å apart. Those two atoms are 1.59 Å apart. Its largest moments, in μB, are 0.38 on B and 0.35 on B.", "energy_eV": {"HSE06": 622.916}, "of_which_Kumagai_Oba_correction_eV": 1.186}, {"method": "HSE06", "charge": 1, "stable_for_fermi_levels_eV": [0.0, 2.15], "net_spin_μB": 0, "structure": "One B lies on a 3-fold site of N, with 3 B at 1.61 to 1.68 Å. A 3-fold site of N is empty, 2.35 Å from the B.", "energy_eV": {"HSE06": 622.811}, "of_which_Kumagai_Oba_correction_eV": 0.268, "nearest_atoms": ["B 0.58 1.02 0.00", "B 0.53 -0.66 0.00", "B -0.47 -2.42 0.00", "B -0.71 1.97 -0.01", "B 2.00 1.87 0.00", "B -1.99 -0.15 -0.01"], "next_state_found": {"method": "HSE06", "higher_by_eV": {"HSE06": 0.15}, "net_spin_μB": 0, "structure": "One B lies 0.53 Å from a 3-fold site of N, with 3 B at 1.59 to 1.64 Å. One B lies between the sites, with 2 N at 1.44 to 1.60 Å and 1 B at 1.59 Å. A 3-fold site of B is empty, 1.59 Å from the B and 1.35 Å from the B. A 3-fold site of N is empty, 2.58 Å from the B and 2.21 Å from the B. The two empty sites are 1.45 Å apart. Those two atoms are 1.59 Å apart."}}, {"method": "HSE06", "charge": 0, "stable_for_fermi_levels_eV": [2.15, 3.57], "net_spin_μB": 1, "structure": "One B lies on a 3-fold site of N, with 3 B at 1.58 to 1.63 Å. A 3-fold site of N is empty, 2.32 Å from the B. Its largest moments, in μB, are 0.39 on B and 0.23 on B.", "energy_eV": {"HSE06": 624.963}, "of_which_Kumagai_Oba_correction_eV": 0, "nearest_atoms": ["B -0.56 1.01 0.01", "B -0.48 -0.61 0.00", "B 0.47 -2.39 0.00", "B 0.69 1.97 -0.01", "B 1.89 -0.15 -0.01", "B -1.96 1.85 0.00"]}, {"method": "HSE06", "charge": -1, "stable_for_fermi_levels_eV": [3.57, 5.13], "net_spin_μB": 0, "structure": "One B lies 0.43 Å from a 3-fold site of N, with 3 B at 1.59 to 1.67 Å. Of the host's other atoms, these have drawn together: B–B from 2.50 to 1.81 Å.", "energy_eV": {"HSE06": 628.535}, "of_which_Kumagai_Oba_correction_eV": 0.409, "nearest_atoms": ["B 0.00 0.00 0.00", "B 1.20 1.02 0.22", "B 0.20 -1.64 0.15", "B -1.42 0.85 0.21"], "next_state_found": {"method": "HSE06", "higher_by_eV": {"HSE06": 0.06}, "net_spin_μB": 0, "structure": "One B lies 0.43 Å from a 3-fold site of N, with 3 B at 1.59 to 1.67 Å. Of the host's other atoms, these have drawn together: B–B from 2.50 to 1.83 Å."}}, {"method": "HSE06", "charge": -2, "stable_for_fermi_levels_eV": [5.13, 5.55], "net_spin_μB": 1, "structure": "One B lies 0.55 Å from a 3-fold site of N, with 3 B at 1.58 to 1.72 Å. Of the host's other atoms, these have drawn together: B–B from 2.50 to 1.74 Å and B–B from 2.50 to 2.01 Å. Its largest moments, in μB, are 0.32 on B, 0.13 on B and 0.13 on B.", "energy_eV": {"HSE06": 633.667}, "of_which_Kumagai_Oba_correction_eV": 1.459, "nearest_atoms": ["B 0.00 0.00 0.00", "B 1.18 0.98 0.39", "B -1.39 0.83 0.27", "B 0.28 -1.67 0.30"], "next_state_found": {"method": "HSE06", "higher_by_eV": {"HSE06": 0.04}, "net_spin_μB": 1, "structure": "One B lies 0.55 Å from a 3-fold site of N, with 3 B at 1.58 to 1.72 Å. Of the host's other atoms, these have drawn together: B–B from 2.50 to 2.01 Å and B–B from 2.50 to 1.75 Å. Its largest moments, in μB, are 0.32 on B, 0.13 on B and 0.13 on B."}}, {"method": "HSE06", "charge": -3, "stable_for_fermi_levels_eV": null, "net_spin_μB": 0, "structure": "One B lies 0.87 Å from a 3-fold site of N, with 4 B at 1.60 to 1.90 Å. Of the host's other atoms, these have drawn together: B–B from 2.50 to 1.72 Å and B–B from 2.50 to 1.85 Å.", "energy_eV": {"HSE06": 639.313}, "of_which_Kumagai_Oba_correction_eV": 3.192}], "search": {"charges_tried": [-5, -4, -3, -2, -1, 0, 1, 2, 3], "r2SCAN_relaxations_in_the_small_cell": 373, "r2SCAN_relaxations_in_the_main_cell": 53, "HSE06_relaxations": 31}, "host_crystal": {"lattice": "measured (Wyckoff, Crystal Structures, volume 1, 1963), with the atoms relaxed in r²SCAN", "primitive_cell_Å": ["2.5040 0.0000 0.0000", "-1.2520 2.1685 0.0000", "0.0000 0.0000 6.6610"], "atoms_Å": ["B 0.0000 1.4457 1.6652", "B 1.2520 0.7228 4.9958", "N 0.0000 1.4457 4.9958", "N 1.2520 0.7228 1.6652"], "static_permittivity_in_r2SCAN_xx_yy_zz": [6.2, 6.2, 3.1], "supercells": {"small": {"atoms": 96, "nearest_image_Å": 10}, "main": {"atoms": 168, "nearest_image_Å": 12.8, "matrix": [[-2, 3, -1], [-2, 3, 1], [5, 3, -1]], "k_point": [0.23, 0.27, 0.25]}, "large": {"atoms": 344, "nearest_image_Å": 15.9}}}, "notes_on_the_results": {"notes_with_values_in_HSE06_unless_they_name_another_method": ["B_N–v_N(-1) has no site that counts as empty, since an atom has moved to within 1 Å of the vacancy's.", "B_N–v_N(-2) has no site that counts as empty, since an atom has moved to within 1 Å of the vacancy's.", "B_N–v_N(-3) has no site that counts as empty, since an atom has moved to within 1 Å of the vacancy's.", "B_N–v_N(-3) has a charge correction of 3.2 eV, so its energy is less sure.", "B_N(+1) has moved even the far atoms by 0.3 Å, so its energy may depend on the cell.", "B_N(+2) has a state in which atoms of the host have joined or left their sites to take the further holes, which isn't counted. It would lie under the less positive charges for a Fermi level below 0.08 eV."]}, "run_times": ["search of many r²SCAN relaxations, four at a time, in the small cell, 14 runs (95 to 96 atoms): 387 to 932 s each on 16 vCPUs (AMD EPYC).", "r²SCAN relaxation, in the main cell, 54 runs: 31 to 187 s each on 8 vCPUs (AMD EPYC, Intel Xeon).", "HSE06 band edges, in the primitive cell (4 atoms): 6 s on 32 vCPUs (AMD EPYC).", "r²SCAN band edges, in the primitive cell, 2 runs (4 atoms): 7 s each on 32 vCPUs (AMD EPYC).", "HSE06 relaxation, in the main cell, 32 runs: 5 to 15 s each on one H100.", "r²SCAN relaxation, in the large cell, 7 runs: 4 to 8 s each on one H100.", "PBE0 relaxation, in the main cell, 7 runs: 5 to 10 s each on one H100.", "PBE0 band edges, in the primitive cell (4 atoms): 7 s on 32 vCPUs (AMD EPYC)."]}